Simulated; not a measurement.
{"formula": "Sc3Co2Al", "space_group": "P4/mmm", "property": "altermagnetism and spin splitting", "method": {"name": "r²SCAN", "program": "dft", "known_error": "Its classing of a given order agreed with a second analysis for all 137 antiferromagnets in our tests, so it is as sure as the calculated order and structure."}, "notes": ["The remaining notes are on the crystal's structure and ground state.", "r²SCAN can give a metal moments that are too large, or that the real one lacks, and can choose the wrong order."], "structure": {"cell": {"a": 3.215, "c": 9.835}, "sites": [["Sc", "1a", 0, 0, 0], ["Sc", "2g", 0, 0, 0.3105], ["Co", "2h", 0.5, 0.5, 0.1642], ["Al", "1d", 0.5, 0.5, 0.5]], "relaxed_in": "r²SCAN", "starting_structure": "a calculated one from the Alexandria database"}, "values": {"is_altermagnet": false, "largest_spin_moment_within_a_sphere_μB": 1.33}, "ground_state": {"method": "r²SCAN", "program": "dft", "energy_above_hull_meV_per_atom": 0, "magnetic_order": "antiferromagnetic"}, "notes_on_the_results": {"notes": ["In the calculated order, spins are parallel out to 6.43 Å, and opposed in all of the Co–Co pairs at 6.61 Å and in none at 7.19 Å. The real crystal's pattern can be another.", "It isn't an altermagnet, since a translation takes one spin's atoms to the other's, which makes the two spins' bands the same at every k-point. None of the orders that were searched is one."]}}